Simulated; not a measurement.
{"formula": "Mg3Al2Si3O12", "space_group": "Ia-3d", "property": "the optical frequencies, with the atoms that move in each", "method": {"name": "lattice dynamics at Γ, starting from the crystal as relaxed in PBE0", "program": "our DFT code", "run_in": "PBE0", "as_run": ["Our DFT code calculated the vibrations at Γ by perturbation theory in PBE0, for the relaxed crystal. The force constants come from a coarser k-mesh than usual, and are corrected by the change that r²SCAN shows between the two."], "in_general": "The harmonic frequencies at the zone centre of the primitive cell are calculated in the ground state's own method and magnetic order, for a metal or an insulator. They leave out the longitudinal shift, anharmonicity and the rest of the zone, so they can't show that a crystal is stable. Against 15 or more crystals' measurements, r²SCAN's and HSE06's highest frequency was typically 2 or 3% off, more if soft. Our DFT code gives the force constants, or VASP the forces on displaced atoms, from which our own scripts take them. The scripts impose the crystal's symmetry and the acoustic sum rule, and find the modes."}, "notes": ["Our DFT code calculated the vibrations at Γ by perturbation theory in PBE0, for the relaxed crystal. The force constants come from a coarser k-mesh than usual, and are corrected by the change that r²SCAN shows between the two."], "structure": {"cell": {"a": 11.445}, "sites": [["Mg", "24c", 0.125, 0, 0.25], ["Al", "16a", 0, 0, 0], ["Si", "24d", 0.375, 0, 0.25], ["O", "96h", 0.0329, 0.5503, 0.3467]], "relaxed_in": "PBE0", "starting_structure": "a measured one from the Crystallography Open Database"}, "values": {"lowest_optical_vibration_at_Γ_in_cm⁻¹": 108, "highest_vibration_at_Γ_without_the_longitudinal_shift_in_cm⁻¹": 1075}, "notes_on_the_results": {"notes": ["Optical vibrations at Γ in cm⁻¹, each with the element that has the largest share of its kinetic energy: 108 (×3, 80% Mg), 120 (×3, 92% Mg), 121 (×3, 76% Mg), 137 (×3, 58% O), 138 (73% O), 155 (×3, 90% Mg), 167 (×3, 64% Mg), 174 (×3, 76% O), 186 (×3, 79% Mg), 198 (×3, 57% O), 206 (×3, 64% O), 207 (×3, 52% Mg), 208 (×2, 43% Mg), 209 (×2, 58% O), 215 (×3, 61% O), 220 (×3, 50% O), 235 (59% Mg), 258 (×3, 45% O), 265 (×3, 80% O), 266 (×3, 82% Mg), 277 (×3, 84% O), 288 (×3, 43% O), 288 (×3, 64% O), 296 (×2, 74% Mg), 307 (69% O), 308 (84% Mg), 309 (×2, 98% O), 312 (55% O), 320 (×3, 64% O), 323 (×3, 85% Mg), 332 (×3, 43% Mg), 335 (×3, 61% O), 337 (×2, 59% O), 343 (×3, 58% O), 344 (×3, 74% O), 346 (×3, 82% O), 348 (×2, 68% O), 351 (×3, 74% O), 360 (100% O), 374 (×2, 77% O), 374 (55% O), 376 (×2, 85% O), 381 (×3, 60% O), 381 (×3, 87% O), 383 (×3, 76% O), 394 (86% O), 403 (×3, 64% O), 421 (×3, 45% Al), 431 (×2, 50% O), 445 (81% O), 453 (×3, 59% O), 455 (×3, 60% Al), 465 (65% O), 476 (×3, 86% O), 477 (×3, 91% O), 491 (×3, 89% O), 503 (×3, 73% O), 505 (×3, 75% O), 505 (×2, 53% O), 513 (×3, 73% O), 518 (70% Al), 524 (×2, 98% O), 532 (×3, 47% Al), 537 (×3, 45% O), 555 (×2, 79% O), 563 (100% O), 578 (×3, 86% O), 582 (×3, 47% O), 586 (63% O), 601 (×3, 91% O), 631 (×2, 74% O), 637 (×3, 69% O), 650 (×3, 64% O), 650 (×3, 80% O), 661 (×2, 61% O), 671 (×3, 61% O), 714 (68% O), 863 (×3, 62% O), 874 (×2, 100% O), 877 (×3, 58% O), 881 (×3, 60% O), 882 (×3, 78% O), 895 (×3, 94% O), 911 (×3, 62% O), 912 (×3, 58% O), 917 (98% O), 919 (×2, 91% O), 922 (×3, 66% O), 934 (100% O), 948 (×2, 56% O), 950 (×2, 54% O), 963 (×3, 70% O), 982 (×3, 60% O), 982 (×3, 68% O), 1040 (64% O), 1055 (58% O), 1075 (×3, 62% O). In a polar crystal these are the transverse frequencies.", "Each element's frequency in cm⁻¹, if one of its atoms moved in every primitive cell, all in step, with the other atoms held, as a root mean square over sites and directions: Mg 260, Al 462, Si 672 and O 584. The root mean square of all the frequencies at Γ, with the three acoustic ones as zero, is 551 cm⁻¹."]}, "run_times": {"this_calculation": ["Our DFT code, PBE0 DFPT Γ-point phonons with their ground state (80 atoms, 2×2×2 k-mesh): 45 min on 32 vCPUs (AMD EPYC).", "Our DFT code, r²SCAN DFPT Γ-point phonons with their ground state, 2 runs (80 atoms): 75 s (2×2×2 k-mesh) and 2.9 min (3×3×3 k-mesh) on 16 vCPUs.", "Together these used 25 vCPU-hours."]}}